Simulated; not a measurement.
{"subject": "A step of wet etching: the Si–Si bond of Si(SiH₃)F₂–SiH₃, attacked in water by HF₂⁻, with 2 further water molecules", "context": "The cluster is a free molecule that stands for one site of silicon, with no lattice to hold it. The etchant is met in buffered and dilute HF. Clusters and etchants are crossed systematically, so this needn't be a workable etch, and one step's rate isn't a film's etch rate.", "cluster_smiles": "F[Si:1](F)([SiH3])[SiH3:2]", "etchant_smiles": "[F-:3].F", "numbered_atoms": "1 is the centre, 2 leaves it, and 3 or an atom like it attacks. Protons on N, O, S and halogens are free to move, so the names are of the starting forms.", "total_charge": -1, "method": {"search": "A learned potential (OrbMol-v2), with a correction for the solvent that we fitted to DFT, searched at random for the complexes, intermediates and saddles, with protons passing directly or by way of the other molecules. It kept only paths on which the named etchant breaks the named bond, though a water may bind the centre too, and which leave the cluster's other bonds whole. So an attack by another of the molecules, on another bond or on a capping group may be faster. Most of that search ran on a quicker network that we taught to copy the potential, which then refined the lowest. All structures are closed shells, so no path by way of radicals, or of the solid's own electrons and holes, was searched.", "structures_and_vibrations": "B3LYP-D4 in PySCF, in a C-PCM continuum of water with SMD's radii (but at least 2 Å for metals), then converged the lowest candidates, followed each saddle downhill to both its ends by relaxations in short steps, and gave the vibrations, by differences of its forces. Its basis is def2-SVP on H to F, and def2-TZVP on heavier atoms without the main groups' f functions, with diffuse functions on N, chalcogens and halogens. Every structure, vibration and energy here is from DFT or beyond. ", "energies": "Final energies are single points by PySCF, in the def2-TZVPD basis with density fitting, in SMD's continuum of water at 25 °C, with SMD18's radii for Br and I and at least 2 Å for each metal. Elements past Kr have def2's scalar-relativistic core potentials, and there is no other relativity, no spin–orbit coupling and no counterpoise correction. The second continuum is C-PCM, with 1.2 times the van der Waals radii (1.32 Å for H, and at least 2.4 Å for metals) and no surface tensions. The values in a vacuum are on the same structures. There most ions with two or more negative charges don't bind their last electrons, which only the basis holds in. CCSD(T) is a composite estimate of its basis limit in a vacuum, with ωB97M-V's solvation energy added: Hartree–Fock in quadruple zeta, MP2's correlation extrapolated from triple and quadruple zeta (both by PySCF), and Psi4's DLPNO-CCSD(T) less its local MP2 in triple zeta, with its normal cut-offs, but for a tight one on pairs and looser ones on triples. The bases are jun-cc-pV(n+d)Z for H, B to F and Al to Cl, cc-pwCVnZ for the d block, and aug-cc-pwCVnZ less its highest diffuse shell for the heavier p block, with core potentials from Cu on. The d block's outer cores and the heavier p block's d shells are correlated, and other cores are frozen. On 14 small reactions of ours, the local approximation was 0.014 eV (0.6% of their mean size) from canonical CCSD(T) on average, and at most 0.04 eV (3%), and bound every complex a little too weakly.", "charges_and_bond_orders": "Charges, Wiberg's bond orders (both in intrinsic atomic orbitals) and frontier levels are ωB97M-V's in SMD. Atoms are numbered by their lines in that point's own structure, and angles are in degrees.", "free_energies": "A free energy adds to each method's energy the zero-point and thermal terms of a rigid rotor and harmonic oscillator, with Grimme's free-rotor entropy for soft modes, at 1 mol/L. Each state is the lowest arrangement that was found for it, with no symmetry number or entropy of conformers, so values are for one bond. Changes of conformer and of hydrogen bonds, the moves of protons away from an intermediate's centre or within the reactants' and products' complexes, and a metal's uptake of water are all taken to be fast.", "barriers_and_rates": "The barrier is the largest rise in free energy along the path, from the separate reactants, their complex, or any intermediate that is reached before that rise's top. B3LYP-D4, with estimated thermal terms, judges which minima off the path are so reached. But where such a minimum seemed deep enough to raise the barrier, and its way in lay within about 30 kJ/mol of that top, ωB97M-V at 25 °C settles it for all methods. Every method's barrier is along the path that is lowest by ωB97M-V, which needn't be its own lowest. Rates are Eyring's, with no tunnelling or recrossing. The continuum is that of pure water at 25 °C at every temperature, which is a rough stand-in for a hot or concentrated bath, and its own entropy is counted in the energy. Bringing molecules together costs a gas's entropy here, so a barrier from the separate reactants probably grows too fast with temperature, by roughly 15 kJ/mol in 100 K, and these rates give no reliable activation energy."}, "known_errors": "These calculations missed their check against measurements, in every method. On 31 measured rates of molecules in water, ωB97M-V's barriers are 13 kJ/mol (17%) off on average, which is over a hundredfold in rate. It orders 49 of 53 clearly different pairs of molecules' rates rightly, but its differences are about as far off as the measured ones are large. Against 19 etch rates of Si, Ge and their compounds, each taken as one site's barrier, it's 27 kJ/mol (30%) off, and orders only 16 of 21 clear pairs rightly, so it doesn't predict selectivities. Its 22 activation energies are 30 kJ/mol (51%) too low on average. No molecule tested an oxidation, fluoride's attack on Si, or any bond of Si or Ge but Si–O, and nothing tested HfO₂, ZrO₂, a low-k film or any III–V compound but AlN. For Si–Si and Si–H bonds, ωB97M-V's barriers are 4 kJ/mol (5%) off on average against five etch rates of silicon, in baths with no oxidant. In our own tests, three new searches in place of the one, with an earlier and less thorough way of following them up, moved 102 barriers by 4 kJ/mol (6%) on average, 13 of them by over 10, and by at most 26. Converging and vibrating the structures again in a triple-zeta basis on every atom moved 21 smaller cases' barriers by 1.2 kJ/mol (1.4%) on average, and by at most 4. The forces leave out the grid's response. Adding it, on a finer grid, moved 34 structures' free energies by 0.3 kJ/mol on average (0.4% of a typical barrier), and by at most 3.", "separate_reactants": {"about": "The zero of every level is the cluster alone at 1 mol/L, and the etchant together with its waters at 1 mol/L, each in the continuum. The etchant's waters are arranged as in a further search, for forms with fewer hydrogen bonds, whose softer vibrations lower the free energy. ", "cluster": {"centre": "Si2", "centre's_charge": 1.17, "centre's_neighbours": [{"atoms": "Si2–Si5", "group": "SiH₃, which leaves", "length_ang": 2.356, "bond_order": 0.94, "charge": 0.35}, {"atoms": "Si2–F1", "group": "F", "length_ang": 1.63, "bond_order": 0.62, "charge": -0.58, "hydrogen_bonds_accepted": 0, "angle_from_the_leaving_atom": 108}, {"atoms": "Si2–F3", "group": "F", "length_ang": 1.63, "bond_order": 0.62, "charge": -0.58, "hydrogen_bonds_accepted": 0, "angle_from_the_leaving_atom": 108}, {"atoms": "Si2–Si4", "group": "SiH₃", "length_ang": 2.356, "bond_order": 0.94, "charge": 0.35, "angle_from_the_leaving_atom": 120}], "highest_filled_eV": -9.652, "lowest_empty_eV": 0.825}, "etchant_with_its_waters": {"molecules": "HF₂⁻ + 2 H₂O", "highest_filled_eV": -11.267, "imaginary_modes_counted_as_real_per_cm": ["16i", "4i"]}}, "mechanism": "associative: the centre takes a new group, and the bond breaks afterwards", "lowest_path_found": [{"point": "the reactants' complex", "molecules": "Si₃H₆F₂ + HF₂⁻ + 2 H₂O", "free_energy_at_25_C_kJ_per_mol": {"ωB97M-V": 25.5, "PBE0-D3(BJ)": 36.9, "r²SCAN-D4": 26.1, "LC-ωPBE-D3(BJ)": 33.7, "CCSD(T)": 38.1, "ωB97M-V in C-PCM": 23.7}, "energy_without_thermal_terms_by_ωB97M-V_kJ_per_mol": -44.7, "centre": "Si2", "centre's_charge": 1.15, "centre's_neighbours": [{"atoms": "Si2–Si5", "group": "SiH₃, which leaves", "length_ang": 2.342, "bond_order": 0.94, "charge": 0.37}, {"atoms": "Si2–F1", "group": "F", "length_ang": 1.649, "bond_order": 0.59, "charge": -0.6, "hydrogen_bonds_accepted": 0, "angle_from_the_leaving_atom": 106}, {"atoms": "Si2–F3", "group": "F", "length_ang": 1.647, "bond_order": 0.58, "charge": -0.6, "hydrogen_bonds_accepted": 0, "angle_from_the_leaving_atom": 107}, {"atoms": "Si2–Si4", "group": "SiH₃", "length_ang": 2.341, "bond_order": 0.94, "charge": 0.36, "angle_from_the_leaving_atom": 129}]}, {"point": "saddle 1", "what": "Between the two ends of its descents, Si2–F6 forms.", "unstable_mode_per_cm": "78i", "that_mode_mostly_changes": ["Si2–F6"], "free_energy_at_25_C_kJ_per_mol": {"ωB97M-V": 23.7, "PBE0-D3(BJ)": 36.3, "r²SCAN-D4": 26.1, "LC-ωPBE-D3(BJ)": 33.0, "CCSD(T)": 36.7, "ωB97M-V in C-PCM": 22.8}, "energy_without_thermal_terms_by_ωB97M-V_kJ_per_mol": -48.3, "note": "By ωB97M-V, with the thermal terms, it lies under a neighbouring minimum, and so is no barrier from that side.", "centre": "Si2", "centre's_charge": 1.17, "centre's_neighbours": [{"atoms": "Si2–Si5", "group": "SiH₃, which leaves", "length_ang": 2.338, "bond_order": 0.94, "charge": 0.35}, {"atoms": "Si2–F1", "group": "F", "length_ang": 1.646, "bond_order": 0.59, "charge": -0.6, "hydrogen_bonds_accepted": 0, "angle_from_the_leaving_atom": 110}, {"atoms": "Si2–F3", "group": "F", "length_ang": 1.674, "bond_order": 0.54, "charge": -0.63, "hydrogen_bonds_accepted": 0, "angle_from_the_leaving_atom": 101}, {"atoms": "Si2–Si4", "group": "SiH₃", "length_ang": 2.338, "bond_order": 0.94, "charge": 0.35, "angle_from_the_leaving_atom": 131}, {"atoms": "Si2–F6", "group": "F", "length_ang": 2.251, "bond_order": 0.17, "charge": -0.63, "hydrogen_bonds_accepted": 1, "angle_from_the_leaving_atom": 79}]}, {"point": "intermediate 1", "what": "an adduct", "molecules": "Si₃H₆F₃⁻ + HF + 2 H₂O", "free_energy_at_25_C_kJ_per_mol": {"ωB97M-V": 4.9, "PBE0-D3(BJ)": 11.3, "r²SCAN-D4": 4.6, "LC-ωPBE-D3(BJ)": 12.3, "CCSD(T)": 13.7, "ωB97M-V in C-PCM": 3.0}, "energy_without_thermal_terms_by_ωB97M-V_kJ_per_mol": -65.0, "centre": "Si2", "centre's_charge": 1.21, "centre's_neighbours": [{"atoms": "Si2–Si5", "group": "SiH₃, which leaves", "length_ang": 2.354, "bond_order": 0.92, "charge": 0.32}, {"atoms": "Si2–F1", "group": "F", "length_ang": 1.675, "bond_order": 0.56, "charge": -0.59, "hydrogen_bonds_accepted": 1, "angle_from_the_leaving_atom": 117}, {"atoms": "Si2–F3", "group": "F", "length_ang": 1.731, "bond_order": 0.47, "charge": -0.66, "hydrogen_bonds_accepted": 0, "angle_from_the_leaving_atom": 94}, {"atoms": "Si2–Si4", "group": "SiH₃", "length_ang": 2.356, "bond_order": 0.92, "charge": 0.3, "angle_from_the_leaving_atom": 127}, {"atoms": "Si2–F7", "group": "F", "length_ang": 1.807, "bond_order": 0.4, "charge": -0.64, "hydrogen_bonds_accepted": 1, "angle_from_the_leaving_atom": 87}]}, {"point": "saddle 2", "what": "Between the two ends of its descents, Si2–Si5 breaks.", "unstable_mode_per_cm": "68i", "that_mode_mostly_changes": ["Si2–Si5"], "free_energy_at_25_C_kJ_per_mol": {"ωB97M-V": 63.7, "PBE0-D3(BJ)": 73.7, "r²SCAN-D4": 62.2, "LC-ωPBE-D3(BJ)": 88.4, "CCSD(T)": 75.5, "ωB97M-V in C-PCM": 63.4}, "energy_without_thermal_terms_by_ωB97M-V_kJ_per_mol": -2.9, "centre": "Si2", "centre's_charge": 1.58, "centre's_neighbours": [{"atoms": "Si2–Si5", "group": "SiH₃, which leaves", "length_ang": 3.195, "bond_order": 0.21, "charge": -0.22}, {"atoms": "Si2–F1", "group": "F", "length_ang": 1.621, "bond_order": 0.61, "charge": -0.58, "hydrogen_bonds_accepted": 0, "angle_from_the_leaving_atom": 72}, {"atoms": "Si2–F3", "group": "F", "length_ang": 1.636, "bond_order": 0.59, "charge": -0.6, "hydrogen_bonds_accepted": 0, "angle_from_the_leaving_atom": 169}, {"atoms": "Si2–Si4", "group": "SiH₃", "length_ang": 2.315, "bond_order": 0.94, "charge": 0.34, "angle_from_the_leaving_atom": 77}, {"atoms": "Si2–F7", "group": "F", "length_ang": 1.613, "bond_order": 0.62, "charge": -0.58, "hydrogen_bonds_accepted": 0, "angle_from_the_leaving_atom": 86}]}, {"point": "intermediate 2", "what": "an intermediate with the bond broken and a new group on the centre", "molecules": "Si₂H₃F₃ + SiH₃⁻ + HF + 2 H₂O", "free_energy_at_25_C_kJ_per_mol": {"ωB97M-V": 56.7, "PBE0-D3(BJ)": 70.8, "r²SCAN-D4": 57.5, "LC-ωPBE-D3(BJ)": 84.4, "CCSD(T)": 68.9, "ωB97M-V in C-PCM": 54.5}, "energy_without_thermal_terms_by_ωB97M-V_kJ_per_mol": -6.1, "centre": "Si2", "centre's_charge": 1.65, "centre's_neighbours": [{"atoms": "Si2–Si5", "group": "SiH₃, which leaves", "length_ang": 4.118, "bond_order": 0, "charge": -0.24}, {"atoms": "Si2–F1", "group": "F", "length_ang": 1.604, "bond_order": 0.64, "charge": -0.58, "hydrogen_bonds_accepted": 0, "angle_from_the_leaving_atom": 66}, {"atoms": "Si2–F3", "group": "F", "length_ang": 1.611, "bond_order": 0.63, "charge": -0.58, "hydrogen_bonds_accepted": 0, "angle_from_the_leaving_atom": 172}, {"atoms": "Si2–Si4", "group": "SiH₃", "length_ang": 2.324, "bond_order": 0.94, "charge": 0.35, "angle_from_the_leaving_atom": 68}, {"atoms": "Si2–F7", "group": "F", "length_ang": 1.621, "bond_order": 0.61, "charge": -0.59, "hydrogen_bonds_accepted": 0, "angle_from_the_leaving_atom": 85}]}, {"point": "saddle 3", "what": "Between the two ends of its descents, Si2–O9 forms, H16 moves from F6 to O8, H17 moves from O8 to Si5 and H19 moves from O9 to F6.", "unstable_mode_per_cm": "634i", "that_mode_mostly_changes": ["Si5–H17", "F6–H16", "O8–H17", "O8–H16"], "free_energy_at_25_C_kJ_per_mol": {"ωB97M-V": 56.4, "PBE0-D3(BJ)": 66.7, "r²SCAN-D4": 49.4, "LC-ωPBE-D3(BJ)": 79.2, "CCSD(T)": 72.7, "ωB97M-V in C-PCM": 54.7}, "energy_without_thermal_terms_by_ωB97M-V_kJ_per_mol": 0.6, "note": "By ωB97M-V, with the thermal terms, it lies under a neighbouring minimum, and so is no barrier from that side.", "centre": "Si2", "centre's_charge": 1.65, "centre's_neighbours": [{"atoms": "Si2–Si5", "group": "SiH₃, which leaves", "length_ang": 4.156, "bond_order": 0, "charge": -0.14}, {"atoms": "Si2–F1", "group": "F", "length_ang": 1.611, "bond_order": 0.63, "charge": -0.58, "hydrogen_bonds_accepted": 0, "angle_from_the_leaving_atom": 172}, {"atoms": "Si2–F3", "group": "F", "length_ang": 1.626, "bond_order": 0.6, "charge": -0.6, "hydrogen_bonds_accepted": 0, "angle_from_the_leaving_atom": 85}, {"atoms": "Si2–Si4", "group": "SiH₃", "length_ang": 2.324, "bond_order": 0.93, "charge": 0.35, "angle_from_the_leaving_atom": 67}, {"atoms": "Si2–F7", "group": "F", "length_ang": 1.606, "bond_order": 0.64, "charge": -0.58, "hydrogen_bonds_accepted": 0, "angle_from_the_leaving_atom": 66}, {"atoms": "Si2–O9", "group": "OH₂", "length_ang": 2.562, "bond_order": 0.12, "charge": -0.78, "hydrogen_bonds_accepted": 0, "angle_from_the_leaving_atom": 96}], "other_changing_bonds": [{"atoms": "Si5–H17", "length_ang": 2.002, "bond_order": 0.39}, {"atoms": "F6–H16", "length_ang": 1.163, "bond_order": 0.39}, {"atoms": "O8–H16", "length_ang": 1.188, "bond_order": 0.45}, {"atoms": "O8–H17", "length_ang": 1.118, "bond_order": 0.52}]}, {"point": "the products' complex", "molecules": "Si₂H₃F₄⁻ + SiH₄ + 2 H₂O", "free_energy_at_25_C_kJ_per_mol": {"ωB97M-V": -136.0, "PBE0-D3(BJ)": -103.7, "r²SCAN-D4": -126.1, "LC-ωPBE-D3(BJ)": -113.5, "CCSD(T)": -129.0, "ωB97M-V in C-PCM": -131.6}, "energy_without_thermal_terms_by_ωB97M-V_kJ_per_mol": -202.1, "centre": "Si2", "centre's_charge": 1.68, "centre's_neighbours": [{"atoms": "Si2–Si5", "group": "SiH₄, which leaves", "length_ang": 4.19, "bond_order": 0, "charge": 0.57}, {"atoms": "Si2–F1", "group": "F", "length_ang": 1.702, "bond_order": 0.51, "charge": -0.65, "hydrogen_bonds_accepted": 0}, {"atoms": "Si2–F3", "group": "F", "length_ang": 1.745, "bond_order": 0.46, "charge": -0.63, "hydrogen_bonds_accepted": 1}, {"atoms": "Si2–Si4", "group": "SiH₃", "length_ang": 2.346, "bond_order": 0.89, "charge": 0.27}, {"atoms": "Si2–F6", "group": "F", "length_ang": 1.643, "bond_order": 0.6, "charge": -0.6, "hydrogen_bonds_accepted": 0}, {"atoms": "Si2–F7", "group": "F", "length_ang": 1.652, "bond_order": 0.58, "charge": -0.58, "hydrogen_bonds_accepted": 1}]}], "barrier": {"at_25_C_kJ_per_mol": {"ωB97M-V": 63.7, "PBE0-D3(BJ)": 73.7, "r²SCAN-D4": 62.2, "LC-ωPBE-D3(BJ)": 88.4, "CCSD(T)": 75.5, "ωB97M-V in C-PCM": 63.4}, "range_over_the_methods_kJ_per_mol": 26.2, "that_range_as_percent_of_ωB97M-V's_barrier": 41, "by_ωB97M-V_it_runs": "from the separate reactants to saddle 2", "its_parts_by_ωB97M-V_kJ_per_mol": {"energy_in_a_vacuum": -60.8, "the_continuum": 57.9, "zero_point_energy": 6.9, "thermal_enthalpy": -1.8, "minus_T_times_entropy": 61.5}, "the_same_rise_by_the_structures'_B3LYP-D4_kJ_per_mol": 96.9}, "rates": [{"celsius": 25, "barrier_by_ωB97M-V_kJ_per_mol": 63.7, "log10_of_the_rate_per_second_with_1_mol_per_L_of_etchant": {"ωB97M-V": 1.6, "PBE0-D3(BJ)": -0.1, "r²SCAN-D4": 1.9, "LC-ωPBE-D3(BJ)": -2.7, "CCSD(T)": -0.4, "ωB97M-V in C-PCM": 1.7}, "log10_of_the_dilute_rate_constant_from_the_separate_reactants_by_ωB97M-V_L_per_mol_s": 1.6}, {"celsius": 80, "barrier_by_ωB97M-V_kJ_per_mol": 74.8, "log10_of_the_rate_per_second_with_1_mol_per_L_of_etchant": {"ωB97M-V": 1.8, "PBE0-D3(BJ)": 0.3, "r²SCAN-D4": 2.0, "LC-ωPBE-D3(BJ)": -1.8, "CCSD(T)": 0.1, "ωB97M-V in C-PCM": 1.8}}], "net_reaction": {"about": "That bond's reaction with the neutral reagent, between separate molecules in the continuum with no explicit water, each at 1 mol/L but for water, which is pure. Against eight measured equilibria, ωB97M-V's net reactions are 28 kJ/mol (109%) too favourable for the four in which HF replaces a borate's OH, and 6 (47%) off on average for the rest. Against the NBS tables (Wagman et al., J. Phys. Chem. Ref. Data 11, Suppl. 2, 1982), ωB97M-V in SMD hydrates a lone HF 14 kJ/mol (43%) too weakly, and a water 4 kJ/mol (16%) too strongly, which by itself makes the side with HF too high.", "smiles": "F + F[Si](F)([SiH3])[SiH3] >> F[Si](F)(F)[SiH3] + [SiH4]", "free_energy_at_25_C_kJ_per_mol": {"ωB97M-V": -158.3, "PBE0-D3(BJ)": -135.7, "r²SCAN-D4": -154.2, "LC-ωPBE-D3(BJ)": -142.3, "CCSD(T)": -155.2, "ωB97M-V in C-PCM": -159.9}, "energy_without_thermal_terms_by_ωB97M-V_kJ_per_mol": -152.3}, "other_saddles_or_held_points": {"about": "These are the structures' own B3LYP-D4 energies, with no thermal terms, above the reactants' complex. None is on the paths above.", "list": [{"between": ["intermediate 1", "an adduct"], "is_a_saddle": true, "energy_kJ_per_mol": 33.5, "changing_bonds_ang": ["Si–F 2.19", "F–H 1.15", "O–H 1.20"]}, {"between": ["the products' complex", "an intermediate with the bond broken and a new group on the centre"], "is_a_saddle": true, "energy_kJ_per_mol": 66.4, "changing_bonds_ang": ["Si–H 3.65", "O–H 1.05", "O–H 1.46"]}, {"between": ["an intermediate with the bond broken and a new group on the centre", "an adduct"], "is_a_saddle": true, "energy_kJ_per_mol": 67.9, "changing_bonds_ang": ["Si–Si 3.43"]}, {"between": ["the products' complex", "an adduct"], "is_a_saddle": true, "energy_kJ_per_mol": 70.9, "changing_bonds_ang": ["Si–Si 2.99", "Si–H 2.29"]}]}, "starts_in_the_search": 7701, "doubts": ["Some of these results are doubtful; see the notes after them."], "series": ["Si–SiH₃, with F or SiH₃ on the centre, in which what changes is the number of SiH₃ groups on the centre", "Si(SiH₃)–SiH₃, with H or F on the centre, in which what changes is the number of F groups on the centre", "Si(SiH₃)–SiH₃, with OH or F on the centre, in which what changes is the number of F groups on the centre", "MF₂ with two M′H₃ groups, one of which leaves, in which what changes is the elements M and M′", "Si(SiH₃)F₂–SiH₃ with each etchant"], "structures_ang": {"the separate cluster": ["F 0.910 0.989 1.767", "Si 0.670 0.075 0.439", "F 2.112 -0.649 0.212", "Si 0.292 1.518 -1.384", "Si -0.909 -1.588 0.980", "H 1.452 2.432 -1.536", "H -0.944 2.298 -1.127", "H 0.124 0.700 -2.611", "H -2.196 -0.929 1.316", "H -0.420 -2.374 2.141", "H -1.090 -2.474 -0.197"], "the reactants' complex": ["F 0.119 -2.104 2.398", "Si 0.590 -1.330 1.021", "F 1.975 -2.169 0.716", "Si 1.246 0.817 1.687", "Si -0.958 -1.959 -0.621", "F -1.676 0.089 1.486", "F -2.194 1.750 0.002", "O -0.329 1.962 -1.881", "O 1.436 -0.082 -1.351", "H 0.619 1.896 0.895", "H 0.912 1.018 3.123", "H 2.725 0.938 1.550", "H -1.464 -0.812 -1.406", "H -2.109 -2.652 0.018", "H -0.318 -2.922 -1.559", "H -0.777 1.804 -2.726", "H -1.042 1.887 -1.196", "H -1.933 0.906 0.758", "H 2.332 0.285 -1.344", "H 0.844 0.680 -1.572"], "saddle 1": ["F -0.157 -2.017 2.553", "Si 0.368 -1.287 1.175", "F 1.742 -2.227 0.989", "Si 1.305 0.798 1.668", "Si -0.917 -1.981 -0.650", "F -1.496 -0.067 1.492", "F -2.199 1.663 0.130", "O -0.401 2.001 -1.899", "O 1.493 0.009 -1.500", "H 0.711 1.901 0.877", "H 1.076 1.098 3.110", "H 2.777 0.803 1.443", "H -1.416 -0.846 -1.460", "H -2.097 -2.738 -0.145", "H -0.153 -2.894 -1.545", "H -0.882 1.832 -2.723", "H -1.072 1.891 -1.189", "H -1.877 0.874 0.750", "H 2.350 0.451 -1.418", "H 0.848 0.738 -1.658"], "intermediate 1": ["F -0.983 -1.016 1.254", "Si 0.500 -1.187 0.496", "F 0.166 -2.866 0.243", "Si 0.516 -0.696 -1.809", "Si 2.365 -1.586 1.875", "F -0.600 3.436 -2.049", "F 0.774 0.571 0.810", "O -1.020 2.450 0.132", "O -3.040 0.606 0.226", "H 0.607 -1.903 -2.677", "H -0.735 0.023 -2.185", "H 1.652 0.198 -2.167", "H 3.588 -1.005 1.251", "H 2.645 -3.026 2.132", "H 2.198 -0.918 3.198", "H -0.298 1.831 0.388", "H -1.825 1.871 0.114", "H -0.773 3.009 -1.149", "H -2.443 -0.086 0.572", "H -3.294 0.293 -0.656"], "saddle 2": ["F 1.434 -1.801 -1.943", "Si 0.105 -1.032 -1.425", "F -0.935 -1.604 -2.551", "Si -0.763 -1.614 0.641", "Si 2.502 -0.340 0.571", "F -1.923 2.393 0.842", "F 0.231 0.496 -1.925", "O 0.494 2.298 0.681", "O -2.689 0.388 -0.919", "H 0.188 -2.557 1.279", "H -0.935 -0.413 1.482", "H -2.075 -2.314 0.504", "H 2.948 -1.778 0.742", "H 2.975 0.206 1.911", "H 3.642 0.163 -0.300", "H -0.912 2.341 0.768", "H 0.862 1.381 0.549", "H 0.795 2.802 -0.093", "H -3.432 -0.109 -0.547", "H -2.514 1.094 -0.267"], "intermediate 2": ["F 0.801 -0.512 -1.765", "Si 1.981 -0.054 -0.780", "F 2.981 0.861 -1.650", "Si 1.489 0.748 1.345", "Si -0.998 -2.243 1.034", "F -2.107 1.814 -0.819", "F 2.855 -1.415 -0.656", "O -2.596 -0.497 -1.173", "O 0.566 2.156 -1.176", "H 2.074 2.106 1.457", "H 0.025 0.795 1.540", "H 2.121 -0.133 2.356", "H 0.510 -2.010 0.979", "H -0.951 -3.768 1.091", "H -1.165 -1.996 2.531", "H -2.337 0.802 -0.961", "H -2.128 -1.084 -0.455", "H -3.547 -0.672 -1.068", "H 0.827 3.014 -0.811", "H -0.401 2.089 -1.020"], "saddle 3": ["F -1.120 -3.108 -1.078", "Si -0.080 -1.917 -0.770", "F 1.272 -2.545 -1.420", "Si 0.343 -1.482 1.474", "Si 2.194 1.509 -0.168", "F -2.250 1.678 0.423", "F -0.386 -0.732 -1.809", "O -0.601 2.667 -0.929", "O -2.284 -0.931 0.085", "H 1.724 -1.909 1.809", "H 0.165 -0.042 1.753", "H -0.618 -2.287 2.268", "H 2.726 1.704 1.241", "H 3.446 1.874 -0.949", "H 2.309 -0.004 -0.245", "H -1.434 2.157 -0.252", "H 0.408 2.266 -0.662", "H -0.751 2.396 -1.851", "H -2.299 0.045 0.257", "H -2.764 -1.338 0.822"], "the products' complex": ["F 1.861 -0.883 2.232", "Si 0.360 -0.140 1.933", "F -1.203 0.578 1.637", "Si 1.325 1.834 1.111", "Si 1.249 -0.853 -2.100", "F -0.073 -0.346 3.504", "F -0.088 -1.421 0.991", "O -2.553 0.821 -0.735", "O -2.364 -2.001 -0.708", "H 1.018 2.951 2.049", "H 0.733 2.192 -0.206", "H 2.801 1.768 0.952", "H 0.916 -2.292 -1.985", "H 2.154 -0.459 -0.994", "H 1.935 -0.611 -3.394", "H -2.051 0.827 0.106", "H -2.530 -1.040 -0.827", "H -1.914 1.124 -1.399", "H 0.012 -0.040 -2.045", "H -1.589 -2.010 -0.121"]}, "notes_on_the_results": {"doubts": ["The structures' own method gives a barrier 33 kJ/mol higher, so ωB97M-V's own saddle may lie elsewhere."]}, "run_times": ["search by a learned potential (OrbMol-v2) plus a model of solvation, 3 runs (9 to 20 atoms): 17 to 1,113 s each on 16 vCPUs (AMD EPYC, Intel Xeon).", "convergence of saddles, with the descents to their ends, by B3LYP-D4 in C-PCM water, in PySCF, 7 runs (20 atoms): 255 to 788 s each on 8 vCPUs (AMD EPYC, Intel Xeon).", "relaxation of the lowest candidates by B3LYP-D4 in C-PCM water, in PySCF, 4 runs (20 atoms): 257 to 671 s each on 8 vCPUs (AMD EPYC, Intel Xeon).", "vibrations by B3LYP-D4 in C-PCM water, in PySCF, 7 runs (20 atoms): 251 to 540 s each on 16 vCPUs (AMD EPYC, Intel Xeon).", "def2-TZVPD single points in PySCF, in four functionals in SMD water, and in ωB97M-V also in C-PCM and a vacuum, 15 runs (2 to 20 atoms): 11 to 590 s each on 4 vCPUs (AMD EPYC, Intel Xeon).", "relaxation of the lowest candidates by B3LYP-D4 in C-PCM water, in PySCF, 5 runs (2 to 11 atoms): 12 to 82 s each on 4 vCPUs (AMD EPYC).", "vibrations by B3LYP-D4 in C-PCM water, in PySCF, 5 runs (2 to 11 atoms): 7 to 132 s each on 4 vCPUs (AMD EPYC, Intel Xeon).", "search by a learned potential (OrbMol-v2) plus a model of solvation, 3 runs (2 to 8 atoms): 11 to 22 s each on 4 vCPUs (AMD EPYC)."]}